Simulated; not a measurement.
{"formula": "GdBiCuO4", "space_group": "I4mm", "property": "Bader charges", "method": {"name": "r²SCAN+U+rVV10 (U = 3 eV on Cu), with Bader's analysis of the density", "program": "our DFT code", "known_error": "In our tests on over 100 crystals, our DFT code's and VASP's mean charges of an element differed by 0.01 e in the median, and by about 0.3 e at most, in perchlorates, where our DFT code's match a calculation with all the electrons."}, "notes": ["Sites are numbered by element in the order of the structure's list, and are given only where an element's atoms differ by 0.05 e or more.", "A Bader charge is not an oxidation state: in a salt it's usually smaller, and in an alloy it also counts how the atoms share the space.", "Our own script averages the atoms' charges, and gives any maximum of the density on a bond between two like atoms of a non-metal or metalloid to those atoms.", "The values leave out spin–orbit coupling.", "The remaining notes are on the crystal's structure and ground state.", "In our tests on ten oxides and oxychlorides of divalent Cu, the gap in r²SCAN with a U missed measured ones by 0.4 eV on average, and was from 1.0 too narrow to 0.4 too wide.", "r²SCAN+U+rVV10 can choose the wrong magnetic order, or give one to a crystal that really has none.", "Where Cu is beyond divalent, the gap and the moments can be false: r²SCAN with a U gave both to LaCuO₃, whose films are paramagnetic metals (Wang et al., arXiv:2504.07369, 2025)."], "values": {"mean_charges_e": {"Gd": 2.17, "Bi": 1.91, "Cu": 1.06, "O": -1.29}, "charges_of_unlike_sites_e": {"O1": -1.25, "O2": -1.32}, "mean_basin_volumes_Å3": {"Gd": 13.7, "Bi": 18.0, "Cu": 11.7, "O": 12.5}}, "structure": {"cell": {"a": 3.885, "c": 12.371}, "sites": [["Gd", "2a", 0, 0, 0], ["Bi", "2a", 0, 0, 0.299], ["Cu", "2a", 0, 0, 0.6321], ["O", "4b", 0, 0.5, 0.1206], ["O", "4b", 0, 0.5, 0.3903]], "relaxed_in": "r²SCAN+U+rVV10 (U = 3 eV on Cu)", "starting_structure": "a calculated one, made by putting other elements into a structure from the Materials Project or the Crystallography Open Database and relaxing it with the learned potential PET-OMat"}, "ground_state": {"method": "r²SCAN+U+rVV10", "program": "our DFT code", "energy_above_hull_meV_per_atom": 31, "magnetic_order": "antiferromagnetic"}, "run_times": {"this_property": ["Our DFT code, r²SCAN+U+rVV10 single point with Bader charges (14 atoms, 200 k-points, spin-polarised): 82 s on 16 vCPUs (Intel Xeon)."]}}